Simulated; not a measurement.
{"material": "amorphous Ge₄₈As₂₀S₂₀Se₁₂", "family": "selector and phase-change alloys", "design": {"base": "Ge", "second": "S", "second_percent": 20, "third": "Se", "third_percent": 12, "fourth": "As", "fourth_percent": 20}, "nominal_atomic_percent": {"As": 20.0, "Ge": 48.0, "S": 20.0, "Se": 12.0}, "method": "One cell of this glass, which learned potentials quenched from the melt and DFT then relaxed. One cell's values scatter about the glass's. The melts were cooled under a load, which was chosen to bring six trial glasses near their measured densities. So fast a quench leaves more disorder than a real glass has, and the composition may really crystallise or unmix. VASP then calculated the cells in r²SCAN+rVV10 at one k-point, without spin. A cell counts as relaxed if no force is over 0.15 eV/Å. A learned potential proposes how the ions follow a strain or a field, and directions in which it slides are pinned. That can leave one cell's modulus a fifth too high. The moduli are Voigt's averages, an upper bound. Neighbours are counted within 0.4 Å of the sum of their covalent radii but not across four-membered rings, and their means are over the atoms. The mean bond length averages each kind of bond's median. The formation energy is from the elements' crystals and molecules, whose runs had their own cutoff and k-meshes, with no correction. The electrons' responses are plain r²SCAN's. The spectrum is of independent electrons on a finer mesh, with the empty bands raised by HSE06's shift. Tauc's line is fitted where α is 100,000 to 400,000 per cm. The index is at 1550 nm, from that spectrum alone. The index leaves out the defects' absorption, below the Tauc gap or under 0.25 eV in r²SCAN. A nearly gapless cell's index can be a fifth from the others'.", "check_against_measurements": {"summary": "Against measurements on chalcogenide films and glasses, this method's mean error, and its root-mean-square error in a change, were: density 3% low and 4% (32 cases, and 1 with no value); Young's modulus 14% low and 20% (32 cases); index 7% high and 11% (18 cases); dielectric constant κ 4% high and 24% (8 cases, and 2 with no value); Tauc gap 22% low and 29% (27 cases). Over amorphous materials of all sorts, they were 1% high and 2% for 50 bond lengths, and 1% high and 13% for 53 coordination numbers. Between like materials the Tauc gap did no better than predicting no change. There were too few cases to judge dielectric constant κ. No formation energy or thermal conductivity was compared.", "properties": {"density": {"bar": "met", "least_change_taken_as_resolved": "10%"}, "Young's modulus": {"bar": "missed, with an error in a change of 20%, against a bar of 13% and 44% for predicting no change", "least_change_taken_as_resolved": "22%"}, "refractive index": {"bar": "missed, with an error in a change of 11%, against a bar of 3.5% and 22% for predicting no change", "least_change_taken_as_resolved": "13%"}, "mean bond length": {"bar": "missed, with an error in a change of 2.7% among films, against a bar of 2% and 22% for predicting no change", "least_change_taken_as_resolved": "4%"}, "mean coordination number": {"bar": "missed, with an error in a change of 13% (15% among films), against a bar of 10% and 69% for predicting no change", "least_change_taken_as_resolved": "17%"}}, "failed": {"Tauc gap, between like materials": "an error in a change of 29%, against a bar of 9% and 24% for predicting no change"}}, "atoms_in_the_cell": {"As": 20, "Ge": 48, "S": 20, "Se": 12}, "density_g_per_cm3": 4.495, "youngs_modulus_gpa": 42.464, "mean_coordination": 3.18, "mean_bond_length_angstrom": 2.426, "formation_energy_ev_per_atom": -0.035, "bulk_modulus_gpa": 29.685, "shear_modulus_gpa": 16.83, "failures": [], "structure_from_the_learned_potential": {"cubic_cell_side_angstrom": 13.48, "positions_angstrom": {"As": [[7.49, 9.645, 7.453], [10.447, 8.23, 9.375], [5.125, 12.715, 12.044], [13.232, 5.056, 1.296], [12.501, 10.675, 6.759], [1.77, 12.467, 0.696], [12.463, 1.335, 2.329], [5.635, 4.699, 10.22], [1.106, 13.141, 4.509], [2.649, 6.783, 12.388], [1.834, 10.059, 11.002], [3.382, 5.101, 9.421], [4.56, 9.464, 0.775], [13.224, 8.642, 7.981], [3.139, 10.661, 7.211], [8.3, 7.901, 10.636], [0.487, 5.905, 4.632], [3.059, 0.35, 10.009], [8.324, 5.752, 11.892], [4.738, 13.409, 1.02]], "Ge": [[6.586, 2.71, 7.712], [2.122, 2.765, 7.167], [6.244, 7.769, 13.324], [0.811, 2.749, 1.361], [0.092, 12.568, 2.376], [9.236, 7.802, 7.303], [0.531, 3.41, 5.367], [13.379, 11.225, 11.947], [12.532, 6.86, 6.389], [7.947, 7.843, 1.673], [5.627, 4.018, 5.81], [4.418, 5.082, 12.389], [10.015, 4.491, 10.672], [12.776, 1.334, 4.762], [9.035, 0.191, 1.548], [11.536, 6.035, 9.601], [13.187, 12.124, 8.684], [3.59, 1.065, 3.781], [3.776, 5.14, 2.44], [9.656, 6.45, 0.385], [7.995, 13.073, 7.967], [2.088, 11.711, 9.18], [1.194, 11.039, 5.742], [3.078, 7.582, 9.853], [3.998, 10.474, 12.073], [9.847, 2.272, 6.281], [12.402, 9.746, 0.233], [8.981, 3.202, 8.687], [2.525, 6.559, 5.871], [1.29, 1.987, 9.44], [4.747, 0.923, 8.261], [5.067, 3.172, 3.516], [10.977, 4.265, 0.703], [7.935, 7.709, 4.155], [2.171, 8.413, 7.617], [13.123, 8.748, 3.383], [10.179, 2.382, 2.319], [6.87, 1.196, 0.978], [1.406, 2.823, 12.069], [7.135, 9.92, 4.987], [5.642, 11.346, 2.085], [8.157, 11.46, 2.294], [3.596, 4.683, 7.037], [2.776, 7.647, 1.34], [0.691, 5.205, 12.417], [8.443, 0.224, 11.816], [6.165, 6.372, 5.381], [6.833, 6.587, 9.113]], "S": [[12.943, 0.881, 8.569], [7.696, 1.132, 6.266], [10.973, 0.392, 5.706], [1.972, 2.942, 3.574], [7.041, 2.898, 2.427], [10.203, 13.376, 13.14], [11.86, 11.285, 10.291], [3.36, 0.963, 6.338], [0.484, 8.387, 1.169], [8.312, 5.691, 7.574], [0.001, 6.449, 10.635], [7.191, 1.984, 12.334], [4.169, 6.907, 4.199], [5.919, 12.439, 8.376], [3.678, 2.983, 12.611], [5.584, 5.64, 0.795], [12.097, 5.042, 7.654], [9.058, 9.753, 1.193], [1.653, 9.681, 4.012], [8.688, 11.434, 4.444]], "Se": [[11.787, 10.907, 2.314], [9.994, 3.703, 4.353], [10.43, 7.601, 5.249], [9.371, 0.766, 9.608], [5.462, 7.646, 7.369], [9.379, 11.258, 7.649], [7.284, 11.637, 12.037], [0.368, 13.456, 12.517], [5.02, 11.025, 4.371], [4.97, 9.094, 10.298], [11.25, 3.071, 12.076], [11.031, 8.077, 12.66]]}}, "structure_relaxed_by_dft": {"cubic_cell_side_angstrom": 13.442, "positions_angstrom": {"As": [[7.435, 9.671, 7.457], [10.368, 8.215, 9.467], [5.004, 12.811, 12.044], [13.236, 4.951, 1.252], [12.452, 10.568, 6.672], [1.854, 12.185, 0.53], [12.672, 1.267, 2.114], [5.55, 4.678, 10.178], [1.325, 13.001, 4.359], [2.621, 6.761, 12.322], [1.835, 10.002, 10.913], [3.309, 5.166, 9.39], [4.577, 9.489, 0.838], [13.213, 8.619, 8.01], [3.116, 10.608, 7.137], [8.205, 7.912, 10.683], [0.402, 5.801, 4.693], [2.954, 0.318, 10.0], [8.215, 5.753, 11.953], [4.629, 0.096, 1.043]], "Ge": [[6.701, 2.73, 7.733], [2.04, 2.733, 7.162], [6.199, 7.781, 13.269], [1.092, 2.728, 1.282], [0.233, 12.394, 2.246], [9.208, 7.859, 7.346], [0.51, 3.284, 5.313], [13.215, 11.03, 11.811], [12.49, 6.786, 6.512], [7.821, 7.895, 1.726], [5.67, 4.096, 5.888], [4.384, 5.072, 12.368], [9.796, 4.403, 10.672], [12.896, 1.139, 4.554], [8.994, 0.236, 1.521], [11.369, 5.975, 9.686], [13.092, 12.059, 8.604], [3.733, 1.116, 3.884], [3.718, 5.111, 2.516], [9.539, 6.372, 0.512], [7.966, 13.078, 7.957], [2.039, 11.672, 9.102], [1.184, 10.967, 5.663], [3.093, 7.681, 9.819], [3.946, 10.509, 12.11], [10.228, 1.97, 6.211], [12.344, 9.619, 0.23], [9.076, 3.185, 8.582], [2.471, 6.5, 5.882], [1.204, 1.972, 9.412], [4.742, 1.006, 8.315], [5.14, 3.251, 3.606], [10.959, 4.205, 0.709], [7.875, 7.829, 4.211], [2.165, 8.386, 7.565], [13.058, 8.674, 3.361], [10.364, 2.253, 2.263], [6.839, 1.323, 1.018], [1.342, 2.78, 11.968], [6.95, 9.973, 4.991], [5.591, 11.482, 2.094], [8.098, 11.466, 2.318], [3.56, 4.623, 7.028], [2.811, 7.604, 1.301], [0.68, 5.168, 12.316], [8.398, 0.338, 11.791], [6.084, 6.452, 5.343], [6.774, 6.581, 9.111]], "S": [[12.836, 0.86, 8.458], [7.753, 1.127, 6.269], [11.072, 0.037, 5.188], [2.075, 2.991, 3.665], [7.115, 2.984, 2.496], [10.168, 13.308, 13.067], [11.697, 11.223, 10.185], [3.291, 0.906, 6.407], [0.499, 8.278, 1.164], [8.278, 5.772, 7.587], [13.32, 6.527, 10.684], [7.232, 2.152, 12.343], [4.048, 6.976, 4.218], [5.908, 12.487, 8.508], [3.668, 2.938, 12.347], [5.548, 5.639, 0.817], [12.076, 4.971, 7.771], [8.965, 9.797, 1.132], [1.647, 9.577, 3.955], [8.638, 11.375, 4.462]], "Se": [[11.747, 10.879, 2.253], [10.197, 3.523, 4.269], [10.493, 7.522, 5.374], [9.372, 0.801, 9.61], [5.427, 7.703, 7.386], [9.357, 11.287, 7.58], [7.194, 11.751, 12.1], [0.329, 13.228, 12.421], [4.962, 11.393, 4.384], [4.951, 9.242, 10.269], [11.257, 3.097, 12.019], [10.911, 7.952, 12.708]]}}, "run_times": ["melt and quench on a learned NEP in LAMMPS, and an anneal on PET-MAD-S 1.6, 6 runs (100 atoms): 921 to 1,142 s each on 4 vCPUs (AMD EPYC, Intel Xeon).", "r²SCAN+rVV10 relaxation in VASP, 6 runs (100 atoms): 892 to 1,723 s each on 16 vCPUs (AMD EPYC).", "r²SCAN response to a field in VASP, 3 runs (100 atoms): 1,568 to 5,791 s each on 16 vCPUs (AMD EPYC, Intel Xeon).", "r²SCAN+rVV10 force constants in VASP, 3 runs (100 atoms): 419 to 710 s each on 16 vCPUs (AMD EPYC, Intel Xeon).", "r²SCAN+rVV10 elastic constants in VASP, 6 runs (100 atoms): 644 to 1,249 s each on 16 vCPUs (AMD EPYC, Intel Xeon).", "HSE06 levels in VASP, 4 runs (100 atoms): 186 to 247 s each on 16 vCPUs (AMD EPYC).", "r²SCAN optical spectrum in VASP, 4 runs (100 atoms): 369 to 727 s each on 16 vCPUs (AMD EPYC).", "r²SCAN response to a field in VASP, with no result: 141 s on 16 vCPUs (AMD EPYC)."]}